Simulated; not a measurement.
{"formula": "SrAl2GeO6", "space_group": "C2/c", "property": "point defect", "of": {"defect": "La on Sr's site"}, "method": {"name": "HSE06 supercell at one k-point, with the atoms held where r²SCAN left them after a search in PBEsol, and corrected for its size", "program": "VASP 6.6.1, with our DFT code for the band gap and the permittivities, and pydefect 0.10.1 for the correction"}, "notes": ["Charges from +1 to −1 were calculated, in a supercell of 80 atoms whose images lie 10.2 Å apart. There, at one mean-value k-point, away from Γ, VASP relaxed twelve defect structures with PBEsol, and then, with r²SCAN, the best at each charge that the defect held. A relaxation stops, often at its first step in the second functional, once it is predicted to gain under 4 meV more in the first or 8 meV in the second, and that gain is counted. One that runs out of steps may have up to 50 meV left. The size correction (after Kumagai and Oba) uses a static permittivity of 6.3 to 8.3 by axis.", "Where La has a partly filled d or f shell, its levels are less sure, since its structures and spins come from semilocal functionals, and a hybrid too can misplace such a shell.", "This La has its usual valence at a charge of +1, so at −1 the last electrons may be trapped on the host's atoms beside it. Only the nearest neighbours are listed, so longer bonds may be left out.", "The remaining notes are on the crystal's structure and ground state.", "The gap in r²SCAN is typically 20 to 30% too narrow, by our tests."], "caution": "Some of these results are doubtful; see the notes after them.", "structure": {"cell": {"a": 9.625, "b": 10.931, "c": 5.618, "beta": 110.07}, "sites": [["Sr", "4e", 0, 0.1542, 0.25], ["Al", "8f", 0.2362, 0.08, 0.8419], ["Ge", "4e", 0, 0.6947, 0.25], ["O", "8f", 0.0779, 0.3739, 0.0439], ["O", "8f", 0.1354, 0.2117, 0.698], ["O", "8f", 0.179, 0.0229, 0.0849]], "relaxed_in": "r²SCAN", "starting_structure": "a calculated one from the Alexandria database"}, "values": {"host_band_gap_eV": 5.61, "stable_charges": null, "transition_levels": [{"charges": "+1/-1", "above_valence_band_eV": null, "below_conduction_band_eV": null}]}, "ground_state": {"method": "r²SCAN", "program": "our DFT code", "energy_above_hull_meV_per_atom": 60, "magnetic_order": "none"}, "notes_on_the_results": {"notes": ["VASP then ran HSE06 on three of the defect's structures and on the perfect cell, with the atoms held. Those are the states that were stable in r²SCAN or might become so, with any other spin that lay lowest in PBEsol but that neither of the two could hold, and the hybrid hasn't tested any other charge. The valence-band top is the perfect cell's highest level, moved by r²SCAN's step from its k-point to the true top, and the gap of 5.6 eV is HSE06's by our DFT code.", "The study in r²SCAN has these doubts. At a charge of −1, but for the move of the conduction-band bottom to HSE06's, electrons are bound hardly more deeply than in the perfect crystal, if at all, and may lie on the host. So that charge isn't counted. Whether a charge more negative than +1 is stable isn't known, since that turns on an energy that this method can't give. The hybrid ran only on its structures, so a level beside a charge of −1 isn't settled here either.", "As the Fermi level rises through the gap, the defect's charge seems to go from +1 to −1. (+1/−1) isn't settled, and came out 4.49 eV above the valence-band top and 1.12 eV below the conduction-band bottom. It takes more than one electron at once (negative U), and there the charge 0 lies 0.36 eV higher.", "Counting from the valence-band top, the study from r²SCAN's energies, in the same gap, has (+1/−1) at 4.38 eV. Not all of that study's levels are settled.", "At a charge of +1, it has 8 O at 2.43 to 2.80 Å, where Sr had 8 O at 2.49 to 2.88 Å. At a charge of −1, it has 8 O at 2.20 to 2.88 Å, where Sr had 8 O at 2.49 to 2.88 Å, and one O atom has moved 1.9 Å off its site.", "HSE06 often makes so wide a gap too narrow, by a few tenths of an eV or, in the widest, by over 2 eV, so levels may lie further from one edge or both than is given, and one just inside the true gap may be missed."], "on_the_method": {"known_error": "Twenty donors' levels were 0.13 eV from measured ones on average, but the eight deeper than 0.1 eV were 0.3 off and the worst 1.2."}}, "run_times": {"this_property": ["Our DFT code, r²SCAN single point (20 atoms, 36 k-points): 25 s on 4 vCPUs (Intel Xeon).", "Our DFT code, HSE06 single point (20 atoms, 24 k-points): 62 s on 16 vCPUs (Intel Xeon).", "Our DFT code, r²SCAN single point with band energies (20 atoms, 75 k-points, bands at 4 k-points): 32 s on 4 vCPUs (Intel Xeon).", "Our DFT code, r²SCAN DFPT Γ-point phonons, permittivity and Born charges with their ground state (20 atoms, 36 k-points, further k-points of its own for the field's response): 82 s on 16 vCPUs (Intel Xeon).", "pydefect, finite-size charge corrections, 13 runs: 2 to 3 s each on 4 vCPUs (AMD EPYC), summing to 31 s.", "Its runs, timed or not, include those on the perfect crystal, and the semilocal search for the defect's structures."]}}